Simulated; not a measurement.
{"formula": "Ag5PdF8", "space_group": "I-4", "property": "band gap and magnetic moments under pressure", "method": {"name": "r²SCAN, from cells of slightly less and more volume with the shape and atoms relaxed, at 0 K", "program": "dft", "known_error": "In our tests of r²SCAN on nine mostly stiff crystals without moments, the gap's dE/d ln V was on average 1.0 eV from the measured one and its dE/dP 7 meV per GPa, though a soft crystal's error per GPa can be many times that, and those tests say nothing of a magnet's slopes."}, "notes": ["The remaining notes are on the crystal's structure and ground state.", "r²SCAN can choose the wrong magnetic order, or give one to a crystal that really has none."], "caution": "Some of these results are doubtful; see the notes after them.", "structure": {"cell": {"a": 6.834, "c": 7.998}, "sites": [["Ag", "2a", 0, 0, 0], ["Ag", "8g", 0.0883, 0.2456, 0.6085], ["Pd", "2c", 0, 0.5, 0.25], ["F", "8g", 0.0433, 0.2127, 0.266], ["F", "8g", 0.0812, 0.3007, 0.9291]], "relaxed_in": "r²SCAN", "starting_structure": "a calculated one from the Alexandria database"}, "values": {"gap_slope_with_pressure_meV_per_GPa": 3.1, "gap_slope_with_log_volume_eV": -0.2, "least_direct_gap_slope_with_log_volume_eV": -0.34, "log_moment_slope_with_log_volume": 0.03, "hydrostatic_bulk_modulus_GPa": 64.0}, "ground_state": {"method": "r²SCAN", "program": "dft", "energy_above_hull_meV_per_atom": 37, "band_gap_eV": 0.16, "magnetic_order": "ferromagnetic"}, "notes_on_the_results": {"notes": ["With 1% less and more volume (steps of 0.01 in ln V), and the shape and atoms relaxed, in the same magnetic order, the pressure changes by +0.67 and −0.62 GPa, which is a bulk modulus of 64.0 GPa. Each 1% of volume changes a by 0.14% and c by 0.72%.", "The r²SCAN gap changes by +1 meV when squeezed and by −3 meV when stretched, so dE/d ln V is −0.20 eV and dE/dP is 3.1 meV per GPa. The two sides differ, so that slope is rough.", "The least direct gap changes by +3 meV when squeezed and by −4 meV when stretched, so its dE/d ln V is −0.34 eV and its dE/dP is 5.3 meV per GPa.", "The integral of the spin density's size, which is 0.08 μB per atom, changes by −0.03% when squeezed and by +0.03% when stretched, so d ln m/d ln V is 0.03. The net moment doesn't change.", "A slope of under 1 eV in the volume is within the method's error, so even its sign is unsure.", "The remaining notes are on the crystal's structure and ground state.", "Without a U, the gap in r²SCAN of a compound with moments on an open d shell can be several times too narrow."]}, "run_times": {"this_property": ["r²SCAN relaxation in a fixed cell, 5 runs (14 atoms, 192 k-points, spin-polarised): from 16 s (1 step) to 39 s (5 steps) on 16 vCPUs, summing to 2.1 min.", "r²SCAN single point with band energies, 3 runs (14 atoms, 192 k-points, spin-polarised): from 21 s (bands at 90 k-points) to 33 s (bands at 131 k-points) on 16 vCPUs (AMD EPYC), summing to 78 s.", "Together these used 55 vCPU-minutes."]}}